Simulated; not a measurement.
{"formula": "Mg3Ir5Si2", "space_group": "P4/mbm", "property": "electric field gradients and quadrupole couplings", "method": {"name": "r²SCAN", "program": "dft", "known_error": "These runs use's own PAW data, which differ from the ground state's."}, "notes": ["The gradients are for atoms at rest. Vzz is the tensor's principal value of largest size. A coupling is the size of eQVzz/h, for the isotope's tabulated quadrupole moment Q (Stone, IAEA, INDC(NDS)-0833, 2021). A site's number counts its element's sites in the structure's order.", "Spin–orbit coupling is left out, which can move the gradients at and beside Ir. In our tests it moved some heavy elements' by next to nothing, and Bi's in Bi₂Se₃ by over half."], "caution": "Some of these results are doubtful; see the notes after them.", "values": {"sites": {"Mg1": {"Vzz_1e21_V_per_m2": -0.16, "asymmetry": 0.0, "isotope": "25Mg", "quadrupole_coupling_size_MHz": 0.761, "highest_NQR_line_MHz": 0.228}, "Mg2": {"Vzz_1e21_V_per_m2": -0.63, "asymmetry": 0.82, "isotope": "25Mg", "quadrupole_coupling_size_MHz": 3.02, "highest_NQR_line_MHz": 0.822}, "Ir1": {"Vzz_1e21_V_per_m2": 16.1, "asymmetry": 0.55, "Vzz_axis": "along c", "isotope": "191Ir", "quadrupole_coupling_size_MHz": 317, "highest_NQR_line_MHz": 167}, "Ir2": {"Vzz_1e21_V_per_m2": 15.0, "asymmetry": 0.45, "Vzz_axis": "along c", "isotope": "191Ir", "quadrupole_coupling_size_MHz": 297, "highest_NQR_line_MHz": 153}, "Si": {"Vzz_1e21_V_per_m2": 1.75, "asymmetry": 0.86}}}, "structure": {"cell": {"a": 9.642, "c": 3.222}, "sites": [["Mg", "2a", 0, 0, 0], ["Mg", "4g", 0.1723, 0.6723, 0], ["Ir", "2c", 0, 0.5, 0.5], ["Ir", "8j", 0.071, 0.2069, 0.5], ["Si", "4g", 0.3702, 0.8702, 0]], "relaxed_in": "r²SCAN", "starting_structure": "a calculated one from the Alexandria database"}, "ground_state": {"method": "r²SCAN", "program": "dft", "energy_above_hull_meV_per_atom": 75, "magnetic_order": "none"}, "notes_on_the_results": {"notes": ["At Ir1, a coarser mesh of k-points changes the gradient by 7%.", "By Löwdin's projections in the DFT code, Ir1's d orbitals hold 8.33 electrons, and dxy + dx²−y² − (dxz + dyz)/2 − dz² is +0.05, with z along the axis of Vzz; Ir2's d orbitals hold 8.38 electrons, and dxy + dx²−y² − (dxz + dyz)/2 − dz² is +0.09, with z along the axis of Vzz. These counts move charge from anions to cations, so they compare only between sites with like neighbours, and to about 0.03 electron. A positive imbalance makes Vzz more positive, but uneven p orbitals, which aren't counted, often outweigh it.", "The gradient at Ir1 and Ir2 is less sure than the known error says.", "At Mg1, Mg2 and Si, a coarser mesh of k-points may change the gradient by up to a quarter, or by 0.04 × 10²¹ V/m² where it is small.", "Where the asymmetry is near 1, Vzz's sign and axis say little."]}, "run_times": {"this_property": ["r²SCAN single point with electric field gradients (20 atoms, 640 k-points): 1.7 min on 4 vCPUs (Intel Xeon).", "r²SCAN single point with electric field gradients on a coarser k-mesh as a check (20 atoms, 288 k-points): 57 s on 4 vCPUs (Intel Xeon).", "r²SCAN single point (20 atoms, 288 k-points): 19 s on 16 vCPUs (Intel Xeon).", "Together these used 16 vCPU-minutes."]}}